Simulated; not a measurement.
{"material": "amorphous Si₂₃Ge₁₃Te₃₅Se₂₉", "family": "infrared chalcogenide glasses", "design": {"base": "Te", "second": "Se", "second_percent": 29, "third": "Si", "third_percent": 23, "fourth": "Ge", "fourth_percent": 13}, "nominal_atomic_percent": {"Ge": 13.0, "Se": 29.0, "Si": 23.0, "Te": 35.0}, "method": "One cell of this glass, which learned potentials quenched from the melt and DFT then relaxed. One cell's values scatter about the glass's. The melts were cooled under a load, which was chosen to bring six trial glasses near their measured densities. So fast a quench leaves more disorder than a real glass has, and the composition may really crystallise or unmix. VASP then calculated the cells in r²SCAN+rVV10 at one k-point, without spin. A cell counts as relaxed if no force is over 0.15 eV/Å. A learned potential proposes how the ions follow a strain or a field, and directions in which it slides are pinned. That can leave one cell's modulus a fifth too high. The moduli are Voigt's averages, an upper bound. Neighbours are counted within 0.4 Å of the sum of their covalent radii but not across four-membered rings, and their means are over the atoms. The mean bond length averages each kind of bond's median. The formation energy is from the elements' crystals and molecules, whose runs had their own cutoff and k-meshes, with no correction. The electrons' responses are plain r²SCAN's. The spectrum is of independent electrons on a finer mesh, with the empty bands raised by HSE06's shift. Tauc's line is fitted where α is 100,000 to 400,000 per cm. The index is at 1550 nm, from that spectrum alone. The index leaves out the defects' absorption, below the Tauc gap or under 0.25 eV in r²SCAN. A nearly gapless cell's index can be a fifth from the others'.", "check_against_measurements": {"summary": "Against measurements on chalcogenide films and glasses, this method's mean error, and its root-mean-square error in a change, were: density 3% low and 4% (32 cases, and 1 with no value); Young's modulus 14% low and 20% (32 cases); index 7% high and 11% (18 cases); dielectric constant κ 4% high and 24% (8 cases, and 2 with no value); Tauc gap 22% low and 29% (27 cases). Over amorphous materials of all sorts, they were 1% high and 2% for 50 bond lengths, and 1% high and 13% for 53 coordination numbers. Between like materials the Tauc gap did no better than predicting no change. There were too few cases to judge dielectric constant κ. No formation energy or thermal conductivity was compared.", "properties": {"density": {"bar": "met", "least_change_taken_as_resolved": "10%"}, "Young's modulus": {"bar": "missed, with an error in a change of 20%, against a bar of 13% and 44% for predicting no change", "least_change_taken_as_resolved": "22%"}, "refractive index": {"bar": "missed, with an error in a change of 11%, against a bar of 3.5% and 22% for predicting no change", "least_change_taken_as_resolved": "13%"}, "mean bond length": {"bar": "missed, with an error in a change of 2.7% among films, against a bar of 2% and 22% for predicting no change", "least_change_taken_as_resolved": "4%"}, "mean coordination number": {"bar": "missed, with an error in a change of 13% (15% among films), against a bar of 10% and 69% for predicting no change", "least_change_taken_as_resolved": "17%"}}, "failed": {"Tauc gap, between like materials": "an error in a change of 29%, against a bar of 9% and 24% for predicting no change"}}, "atoms_in_the_cell": {"Ge": 13, "Se": 29, "Si": 23, "Te": 35}, "density_g_per_cm3": 4.135, "youngs_modulus_gpa": 18.189, "mean_coordination": 2.72, "mean_bond_length_angstrom": 2.487, "formation_energy_ev_per_atom": -0.128, "bulk_modulus_gpa": 13.024, "shear_modulus_gpa": 7.177, "failures": [], "structure_from_the_learned_potential": {"cubic_cell_side_angstrom": 14.92, "positions_angstrom": {"Ge": [[9.864, 8.687, 1.817], [3.048, 7.583, 5.192], [1.9, 7.994, 1.421], [0.924, 11.035, 14.282], [13.503, 0.982, 6.518], [6.148, 10.902, 1.575], [6.928, 7.697, 4.744], [9.107, 13.251, 1.754], [4.316, 7.344, 1.897], [12.964, 7.932, 12.971], [12.391, 8.622, 10.498], [10.897, 1.67, 2.371], [9.165, 3.056, 0.898]], "Se": [[11.066, 13.596, 12.933], [9.556, 5.32, 1.961], [6.381, 8.548, 2.375], [6.429, 1.793, 11.919], [5.202, 9.076, 5.956], [7.569, 2.64, 8.731], [13.366, 13.23, 10.504], [8.121, 14.812, 0.194], [10.87, 3.585, 14.092], [11.087, 2.299, 4.759], [7.124, 8.341, 11.769], [9.649, 13.197, 5.564], [3.504, 1.607, 4.674], [3.942, 14.912, 12.656], [12.206, 5.752, 4.29], [7.586, 0.901, 3.813], [9.833, 14.058, 9.009], [10.012, 1.569, 11.716], [3.789, 2.092, 9.398], [1.572, 6.915, 10.844], [0.814, 0.581, 11.265], [5.0, 6.404, 14.738], [5.009, 5.669, 10.838], [13.222, 5.881, 0.576], [1.775, 2.38, 1.736], [5.844, 14.28, 8.631], [1.022, 3.597, 9.227], [6.415, 12.263, 4.651], [7.71, 13.104, 11.599]], "Si": [[7.728, 13.173, 9.305], [1.025, 4.786, 11.232], [2.844, 1.616, 11.485], [8.108, 13.614, 3.941], [3.977, 8.093, 13.582], [12.11, 11.872, 11.842], [14.374, 11.918, 8.929], [3.845, 1.679, 2.388], [8.234, 2.766, 10.914], [7.155, 6.403, 10.546], [13.289, 6.89, 2.615], [12.815, 3.554, 3.973], [9.636, 14.285, 11.276], [8.202, 11.418, 5.873], [13.674, 3.949, 9.377], [1.364, 1.642, 3.872], [0.696, 13.364, 5.835], [6.629, 0.706, 1.7], [5.925, 1.385, 9.725], [4.884, 7.881, 11.424], [1.854, 13.936, 12.592], [5.051, 7.729, 7.85], [10.944, 5.578, 0.225]], "Te": [[0.187, 14.34, 3.566], [2.541, 11.62, 6.02], [8.958, 5.043, 11.628], [9.175, 9.317, 4.926], [0.869, 10.288, 2.255], [11.529, 14.037, 2.028], [4.519, 14.285, 1.62], [7.59, 10.888, 8.259], [0.787, 6.369, 3.14], [13.483, 4.496, 11.828], [1.198, 0.368, 7.361], [13.292, 2.555, 1.767], [3.15, 11.407, 3.272], [2.066, 11.579, 11.644], [1.472, 7.557, 13.677], [4.367, 5.651, 3.809], [13.677, 6.013, 7.923], [13.389, 12.453, 6.64], [11.304, 7.099, 8.657], [7.441, 6.866, 8.075], [14.65, 9.475, 9.35], [12.423, 9.236, 2.648], [4.168, 9.403, 9.557], [4.465, 10.461, 14.364], [2.586, 3.676, 12.897], [3.3, 6.023, 7.392], [8.855, 10.976, 0.515], [0.034, 3.269, 5.411], [10.531, 10.441, 10.567], [5.741, 3.028, 1.373], [10.342, 7.703, 13.899], [12.238, 2.057, 8.651], [13.079, 10.581, 13.824], [1.868, 12.804, 9.044], [0.732, 13.677, 14.784]]}}, "structure_relaxed_by_dft": {"cubic_cell_side_angstrom": 14.966, "positions_angstrom": {"Ge": [[9.873, 8.818, 2.324], [2.923, 7.72, 5.042], [1.958, 7.99, 1.245], [1.2, 10.941, 14.403], [13.505, 1.077, 6.445], [6.097, 10.949, 1.65], [6.756, 7.58, 4.627], [9.243, 13.364, 1.798], [4.345, 7.286, 1.731], [12.505, 8.244, 13.315], [12.571, 8.59, 10.684], [10.903, 1.887, 2.092], [9.095, 3.153, 0.571]], "Se": [[11.098, 13.612, 13.155], [9.564, 5.272, 1.838], [6.374, 8.548, 2.292], [6.521, 1.623, 12.036], [5.15, 9.078, 5.855], [7.574, 2.412, 8.793], [13.425, 13.245, 10.748], [8.051, 14.748, 0.213], [10.903, 3.751, 13.941], [11.017, 2.542, 4.496], [7.103, 8.26, 11.564], [9.814, 13.159, 5.558], [3.398, 1.714, 4.756], [3.929, 0.183, 13.062], [12.203, 6.022, 4.097], [7.702, 0.909, 3.872], [9.95, 13.955, 9.145], [10.076, 1.488, 11.793], [3.818, 1.895, 9.518], [1.682, 6.886, 10.731], [0.858, 0.546, 11.432], [5.098, 6.45, 14.585], [4.927, 5.629, 10.69], [13.153, 6.419, 0.192], [1.709, 2.269, 1.746], [5.889, 14.091, 8.843], [1.074, 3.523, 9.245], [6.59, 12.218, 4.593], [7.839, 12.937, 11.716]], "Si": [[7.847, 13.057, 9.424], [1.102, 4.781, 11.201], [2.869, 1.618, 11.637], [8.26, 13.671, 3.964], [3.972, 8.094, 13.459], [12.229, 11.915, 12.144], [14.45, 11.954, 9.154], [3.801, 1.709, 2.482], [8.263, 2.622, 10.956], [7.087, 6.285, 10.392], [13.37, 7.159, 2.505], [12.778, 3.789, 3.841], [9.716, 14.227, 11.41], [8.334, 11.424, 5.893], [13.786, 3.966, 9.349], [1.271, 1.652, 3.925], [0.658, 13.435, 5.94], [6.693, 0.71, 1.787], [5.951, 1.193, 9.864], [4.836, 7.846, 11.284], [1.959, 13.999, 12.761], [4.979, 7.686, 7.709], [10.84, 5.726, 0.059]], "Te": [[0.152, 14.352, 3.644], [2.541, 11.681, 5.996], [8.863, 4.974, 11.576], [9.164, 9.194, 5.021], [0.969, 10.259, 2.235], [11.641, 14.274, 1.984], [4.579, 14.352, 1.816], [7.767, 10.795, 8.266], [0.762, 6.34, 2.938], [13.604, 4.529, 11.806], [1.108, 0.47, 7.362], [13.271, 3.052, 1.532], [3.158, 11.597, 3.285], [2.505, 11.749, 11.664], [1.472, 7.572, 13.541], [4.274, 5.716, 3.796], [13.725, 6.056, 7.902], [13.46, 12.39, 6.851], [11.416, 7.003, 8.964], [7.337, 6.714, 7.908], [14.829, 9.534, 9.784], [12.504, 9.484, 2.798], [4.146, 9.38, 9.418], [4.463, 10.429, 14.357], [2.617, 3.74, 12.933], [3.162, 6.043, 7.204], [8.936, 10.963, 0.797], [14.836, 3.335, 5.371], [10.654, 10.314, 11.029], [5.735, 3.018, 1.444], [9.97, 7.788, 13.847], [12.276, 2.149, 8.602], [13.197, 10.708, 14.189], [1.882, 12.827, 9.157], [0.857, 13.555, 14.935]]}}, "run_times": ["melt and quench on a learned NEP in LAMMPS, and an anneal on PET-MAD-S 1.6, 6 runs (100 atoms): 797 to 1,215 s each on 4 vCPUs (AMD EPYC).", "r²SCAN+rVV10 relaxation in VASP, 6 runs (100 atoms): 870 to 2,204 s each on 16 vCPUs (AMD EPYC, Intel Xeon).", "r²SCAN response to a field in VASP, 4 runs (100 atoms): 2,402 to 5,089 s each on 16 vCPUs (AMD EPYC).", "r²SCAN+rVV10 force constants in VASP, 4 runs (100 atoms): 480 to 1,154 s each on 16 vCPUs (AMD EPYC, Intel Xeon).", "r²SCAN+rVV10 elastic constants in VASP, 6 runs (100 atoms): 1,187 to 2,347 s each on 16 vCPUs (AMD EPYC, Intel Xeon).", "HSE06 levels in VASP, 4 runs (100 atoms): 155 to 208 s each on 16 vCPUs (AMD EPYC, Intel Xeon).", "r²SCAN optical spectrum in VASP, 4 runs (100 atoms): 649 to 1,005 s each on 16 vCPUs (AMD EPYC)."]}